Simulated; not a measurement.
{"formula": "Rb2CrBr2Cl2", "space_group": "Cmce", "property": "orbital make-up of the electronic states", "method": {"name": "r²SCAN+U+rVV10 (U = 1 eV on Cr), with Löwdin's projections of the states", "program": "our DFT code", "known_error": "In our tests on eleven compounds of Cr to Ni, VASP's U, which acts on other orbitals than our DFT code's, gave the d states 1 to 9 points more of the valence edge, in one made the lowest empty state another band's, and moved the d states' centre up by up to 0.4 eV and the anion's p down by up to 0.6 in the five where those were compared, while another choice of orbitals often changes a share by 10 to 60% of itself."}, "notes": ["Our DFT code projects the states on free atoms' orbitals, made orthogonal by Löwdin's method, and our own script averages over energy, so counts and shares are approximate.", "A shell's centre is the mean energy of the middle 80% of its filled states, over all its element's atoms, and its marks are the means around their 10% and 90% points. Its count includes its share of the bonds, so a formally empty shell has one too.", "Energies are from the valence-band top, and states are counted down to −17 eV. A shell may have gaps between its marks, so its centre is a mean and needn't be a level. Weight in a distant band can pull a mark far out, and the centre too.", "The U lowers the filled states of the shell that it acts on and raises the empty ones, so these figures depend on its size.", "The shares of the highest filled and the lowest empty state are means over any states that are degenerate with them. Those within 0.3 eV can differ, since a flatter band nearby can outweigh that state.", "The rest of the states lies in shells that aren't named, such as most elements' outer s, or in no orbital, as between the atoms. Most metals' empty p shells aren't projected on, so their neighbours' counts and shares take in part of that weight.", "These states are calculated without spin–orbit coupling, which would split Br 4p and Rb 4p.", "The remaining notes are on the crystal's structure and ground state.", "In our tests on five chlorides and bromides, the gap in r²SCAN with a U was up to 1.5 eV too narrow.", "r²SCAN+U+rVV10 can choose the wrong magnetic order, or give one to a crystal that really has none."], "caution": "The crystal's structure or ground state is in some doubt; see the notes after the results.", "values": {"filled_shells": {"Rb 4p": {"electrons_per_atom": 6.0, "centre_eV": -10.86, "lower_mark_eV": -10.9, "upper_mark_eV": -10.8}, "Cr 3d": {"electrons_per_atom": 4.6, "centre_eV": -2.07, "lower_mark_eV": -4.6, "upper_mark_eV": -0.5}, "Br 4p": {"electrons_per_atom": 5.7, "centre_eV": -2.87, "lower_mark_eV": -4.1, "upper_mark_eV": -2.2}, "Cl 3p": {"electrons_per_atom": 5.6, "centre_eV": -3.89, "lower_mark_eV": -5.3, "upper_mark_eV": -2.3}}, "shares_within_0.3_eV_of_the_valence_band_top_percent": {"Cr 3d": 71, "Cl 3p": 14, "Br 4p": 8, "the rest": 8}, "shares_within_0.3_eV_of_the_conduction_band_bottom_percent": {"Cr 3d": 67, "Br 4p": 15, "Cl 3p": 11, "the rest": 7}, "shares_of_the_highest_filled_state_percent": {"Cr 3d": 68, "Cl 3p": 16, "Br 4p": 9, "the rest": 7}, "shares_of_the_lowest_empty_state_percent": {"Cr 3d": 69, "Br 4p": 14, "Cl 3p": 9, "the rest": 8}, "other_spins_edge_below_the_valence_band_top_eV": 2.09, "other_spins_edge_above_the_conduction_band_bottom_eV": 1.98, "top_and_bottom_have_opposite_spins": false}, "structure": {"cell": {"a": 16.485, "b": 7.174, "c": 7.173}, "sites": [["Rb", "8d", 0.3647, 0, 0], ["Cr", "4a", 0, 0, 0], ["Br", "8d", 0.1582, 0, 0], ["Cl", "8f", 0, 0.2352, 0.2352]], "relaxed_in": "r²SCAN+U+rVV10 (U = 1 eV on Cr)", "starting_structure": "a calculated one from the Materials Project"}, "ground_state": {"method": "r²SCAN+U+rVV10", "program": "our DFT code", "energy_above_hull_meV_per_atom": 0, "magnetic_order": "ferromagnetic", "kind_of_order_is_decided_in_this_method": false}, "notes_on_the_results": {"notes": ["The highest energy at which Rb 4p holds most of the states is −10.79 eV, and the next band begins 4.50 eV above that.", "The remaining notes are on the crystal's structure and ground state.", "An estimate puts this formula's other structure higher. It rests on a stored DFT result in our DFT code's r²SCAN+U, shifted by a fit to the scale of our DFT code's r²SCAN+U+rVV10. Only the shift depends on a structure that a learned potential relaxed.", "The magnetic order is undecided, since the lowest states are too close to rank with confidence.", "The gap depends on the order: in r²SCAN+U+rVV10 and on the same k-points, another state, with opposed spins and no net moment, has a gap that is 0.07 eV wider.", "The electrons with a U may settle in several states, and this is the lowest that a search found in this cell."]}, "run_times": {"this_property": ["Our DFT code, r²SCAN+U+rVV10 single point with density of states (14 atoms, 4×4×4 k-mesh, 648-point k-mesh for the density of states, spin-polarised): 91 s on 16 vCPUs (Intel Xeon)."]}}